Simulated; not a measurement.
{"formula": "FeBr2", "space_group": "P-3m1", "property": "a calculation that gave no result", "of": "relaxed structure and ground state", "method": {"name": "AM05", "program": "VASP 6.6.1", "in_general": "The crystal is relaxed with density functional theory in VASP, a plane-wave PAW code, using AM05, a GGA functional, with spin. DFT starts from a learned potential's guess (PET-MAD or PET-OMat) where that lies near the starting structure, and from the starting structure too where the guess goes far. A few collinear magnetic orders are tried wherever a moment survives, and the relaxation keeps the starting symmetry unless such an order lowers it. All this is at 0 K, for perfectly ordered crystals, without zero-point energy, spin–orbit coupling, a Hubbard U or long-range dispersion forces. VASP gives the energies, forces and stresses, and our own optimiser moves the atoms and the cell, with the stress corrected for the finite cutoff."}, "notes": ["Its times may leave out other runs that it had begun."], "structure": {"relaxed_in": null, "starting_structure": "a measured one from the Crystallography Open Database", "before_relaxation": {"space_group": "P-3m1", "cell": {"a": 3.776, "c": 6.227}, "sites": [["Fe", "1a", 0, 0, 0], ["Br", "2d", "1/3", "2/3", 0.2381]]}}, "notes_on_the_results": {"notes": ["The electrons did not reach self-consistency."]}, "run_times": {"this_calculation": ["VASP, AM05 single point, 2 runs (3 atoms, 75 k-points, spin-polarised, light settings): 16 to 22 s each on 16 vCPUs.", "The learned potential PET-OMat, finite-difference Hessian to precondition DFT's relaxation, 4 runs (3 atoms): 8 to 13 s each on 4 vCPUs (Intel Xeon), summing to 41 s.", "VASP, AM05 relaxation, 2 runs (3 atoms, spin-polarised): 3.9 min (144 k-points, 10 steps) and 30 min (288 k-points, 13 steps) on 16 vCPUs (Intel Xeon).", "VASP, AM05 relaxation, with its SCF unconverged, 4 runs (3 atoms, spin-polarised): from 11 min (243 k-points) to 62 min (72 k-points) on 16 vCPUs, summing to 97 min.", "VASP, check of an input that wasn't run, unfinished, 2 runs: 2 to 3 s each on 16 vCPUs.", "Together these used 35 vCPU-hours."]}}